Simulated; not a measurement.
{"formula": "Sc6Bi2Sb3Te", "space_group": "C2/m", "property": "optical response and colour of a metal", "method": {"name": "r²SCAN+rVV10", "program": "dft", "known_error": "In our tests on 21 metals, its reflectance near 633 nm missed the measured one by 4 percentage points in the median, but by 19 to 28 in copper, TiN and AuAl₂, and in an earlier test by 38 in VN."}, "notes": ["The spectrum is that of independent particles, without local fields or spin–orbit coupling. The free electrons' damping isn't calculated, but taken as 0.1 eV. The transitions between bands are smeared by 0.1 eV, and their lifetimes, which would smooth peaks and dips, are left out.", "A reflectance is a flat surface's at normal incidence, and the colour is that of its mirror reflection in daylight. They and ε are means over polarisations. The film is free-standing and has that mean ε, and the sunlight is AM1.5G. The sphere is far smaller than the wavelength, and a value for a range is a mean over photon energy.", "The lowest plasmon is taken as the first energy at which ε₁ rises through zero with an ε₂ under 2, or under 5 if that zero is sharp. The strongest peak of energy loss can lie far higher. Over 8 eV ε₁ often grazes zero, so the plasmon can be many eV wide, and another zero could have counted. Its energy hasn't been tested against measurement."], "structure": {"cell": {"a": 18.188, "b": 4.172, "c": 8.345, "beta": 103.26}, "sites": [["Sc", "4i", 0.1652, 0, 0.0871], ["Sc", "4i", 0.1689, 0, 0.5799], ["Sc", "4i", 0.4984, 0, 0.7566], ["Bi", "4i", 0.3337, 0, 0.1675], ["Sb", "2a", 0, 0, 0], ["Sb", "4i", 0.3339, 0, 0.6663], ["Te", "2c", 0, 0, 0.5]], "relaxed_in": "r²SCAN+rVV10", "starting_structure": "a calculated one from the Alexandria database"}, "values": {"unscreened_plasma_energy_of_free_electrons_eV": 3.1, "least_unscreened_plasma_energy_over_polarisations_eV": 3.0, "polarisation_of_plasmon_and_onset": "none, as they are those of the mean ε", "lowest_plasmon_eV": 15.76, "interband_onset_eV": null, "reflectance_percent": {"450 nm": 44, "550 nm": 43, "633 nm": 42, "650 nm": 42}, "permittivity_at_633_nm": {"ε1": 9.7, "ε2": 14}, "interband_ε2": {"0.5 eV": 4.5, "0.75 eV": 8.6, "1 eV": 11, "1.25 eV": 12, "1.5 eV": 13, "2 eV": 14, "3 eV": 14, "5 eV": 7.4}, "colour_CIELAB": {"L*": 72, "a*": -1, "b*": -1, "C*": 1}, "sunlight_absorbed_by_an_opaque_piece_percent": 57, "daylight_through_a_10_nm_film_percent": 29, "width_of_hyperbolic_range_eV": 0.0, "absorption_of_a_small_sphere_in_water_um2_per_um3": {"400 to 700 nm": 12, "700 to 1350 nm": 5.1}, "mean_interband_ε2_from_800_to_2500_nm": 10}, "ground_state": {"method": "r²SCAN+rVV10", "program": "dft", "energy_above_hull_meV_per_atom": 7, "magnetic_order": "none"}, "notes_on_the_results": {"notes": ["The free electrons' plasma energy is 3.10 eV (3.2 along b, 3.1 nearly perpendicular to the ab plane and 3.0 at 3° from a). The mean ε₁ first rises through zero at 0.65 eV, but with an ε₂ of 11 that is too damped to count as a plasmon. The lowest zero that is sharp, or has little loss, is the plasmon at 15.76 eV.", "Up to 8 eV, the mean ε₂ of the transitions between bands has a local peak of 15 at 2.5 eV. It is already over 1 at 0.3 eV, the lowest energy that is looked at, so no onset is given. A clear window, in which it stays under 1 just above the plasmon, is looked for only where the plasmon lies under 5 eV.", "At 633 nm, depending on the polarisation, the reflectance runs from 41 to 43%, a contrast of 2 points.", "Between 0.5 and 5 eV, a small sphere of it in water absorbs with its most prominent peak at 0.61 eV, where its cross-section for each volume is 6.1 μm² per μm³ and ε is −1.8 + 10i for the polarisation that absorbs most. By 5 eV that cross-section has risen further, to 64. The sphere's plasmon needs ε₁ near −3.5 and a small ε₂.", "From 5.36 eV to 5.86 eV, ε₁ is negative for one polarisation and positive for another, and that is the widest of several such stretches. But to count as hyperbolic it has to be larger in size than ε₂ in both, and no such range is 0.05 eV wide. Within that stretch it comes nearest at 5.48 eV, where ε is −0.49 + 7.3i at 28° from a and 0.19 + 7.1i at 15° from c."]}, "run_times": {"this_property": ["r²SCAN+rVV10 single point with independent-particle optics (12 atoms, 240 k-points, 120-point k-mesh for the optics, 195 bands, k·p interpolation between the k-points): 68 s on 16 vCPUs (AMD EPYC)."]}}